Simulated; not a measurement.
{"fragment": "CH3C(O)NCH", "formula": "C3H4NO", "face": "Rh(111)", "about": "Part of a network of reactions for the thermal atomic layer deposition of Rh on itself. The slab was cut from the crystal at rev-vdW-DF2's lattice (a = 3.811 Å), and is 6.6 Å thick, with its lowest 50% of atoms held. In rev-vdW-DF2's tests of this slab with Cl, CO and an adatom, a finer k-mesh than the energies' moved an energy of adsorption by up to 0.01 eV (0.6%), a wider cell (where the site was the same) by 0.04 eV (2.1%), and more held layers by 0.06 eV (3.0%), where the percentages are of those energies' mean size. The clean slab has no moment in rev-vdW-DF2, but r²SCAN+rVV10 has a magnetic state that is 3 meV an atom lower, which isn't used.", "method": "Plane-wave PAW DFT. rev-vdW-DF2 made the structures and vibrations, from starts that learned potentials proposed, and r²SCAN+rVV10, optB88-vdW and RPBE are single points on those structures. optB88-vdW is close kin to rev-vdW-DF2, so their agreement shows little, and RPBE has no dispersion, so it binds large fragments too weakly. A star marks what is adsorbed. Each fragment is alone in its cell on a clean face, where a film that grows is crowded and rough. Energies are electronic, with no zero-point energy unless they say so. The slab is Rh64, with its lowest 32 atoms held, in a cell of 1.01 nm² by 25 Å, with a dipole correction. Its k-mesh is 2×2 shifted for structures and 3×3 shifted for energies, which are extrapolated from a Gaussian smearing of 0.2 eV. Each energy had a search for lower electronic states. rev-vdW-DF2's also tested for a magnet, and the other methods have spin only where it found one. Free molecules and solids were relaxed in rev-vdW-DF2 too, in cells and meshes of their own, and each method has one cutoff for them and the slab. Atoms count as bonded within 1.22 times the sum of their covalent radii plus 0.1 Å, and hollows of different stacking aren't told apart. Wavenumbers are with the slab held still, so by the reduced mass the stretch of a bond to one of its atoms is too low, by up to about half where that atom is much the lighter.", "search": "The learned potential PET-MAD relaxed 112 starts, which were made by docking it at random sites. It then tried 96 changes to the lowest. Another learned potential relaxed 144 more starts. DFT relaxed 5 of the proposed structures.", "known_errors": ["Against 9 binding energies of H, O and small molecules on Ru, Rh and Ir, derived from measurements, the mean absolute error was 0.33 eV (29% of the mean size) in rev-vdW-DF2, 0.49 (43%) in r²SCAN+rVV10, 0.33 (29%) in optB88-vdW and 0.29 (25%) in RPBE. In rev-vdW-DF2, all of them were too strong. RPBE's error is mostly that of NH₃ and two alkanes, which it binds too weakly or not at all. In rev-vdW-DF2, 7 differences between them of over 0.2 eV (0.61 on average) were 25% off, and 100% had the right sign. So rev-vdW-DF2 missed our pass mark (0.2 eV and 25%, with differences under 50% off and 85% right in sign). Trends between faces are barely tested. No measured case had a halogen, a precursor or a large ligand, or was on Mo or a compound.", "A random 75 early fragments were searched again, about three times as hard and from another seed. In rev-vdW-DF2 that found a state over 0.1 eV lower (3% of a mean formation energy) in 6 of them, by at most 0.8 eV. The larger ones among them had had about 50 to 65 starts on PET-MAD, where later ones have 112."], "first_starts_that_became_something_else_on_PET-MAD": {"CH3C(O)NC* + H*": 2}, "formation_energy_eV": {"reaction": "3 CH4(g) + NH3(g) + H2O(g) → CH3C(O)NCH* + 6.5 H2(g)", "rev-vdW-DF2": 3.09, "r²SCAN+rVV10": 3.36, "optB88-vdW": 3.05, "RPBE": 4.79, "range": "1.74 eV, 49% of their mean size (0.31 eV without RPBE)", "signs": "agree"}, "in_rev-vdW-DF2": {"bonded": "C to 2 Rh; N to 2 Rh; O to 1 Rh", "bonds_to_the_slab_Å": {"C1–Rh(s)": [1.98, 2.14], "N3–Rh(s)": [2.09, 2.16], "O9–Rh(s)": [2.16]}, "own_bonds_Å": {"C1–H2": 1.1, "C1–N3": 1.38, "N3–C4": 1.38, "C4–C5": 1.49, "C5–H6": 1.1, "C5–H7": 1.1, "C5–H8": 1.09, "C4–O9": 1.25}, "bader_charge_e": -0.48, "bader_charges_e": {"C1": 0.22, "H2": 0.07, "N3": -1.11, "C4": 1.25, "C5": 0.02, "H6": 0.04, "H7": 0.04, "H8": 0.05, "O9": -1.07}, "work_function_eV": {"clean": 5.43, "with_it": 4.33}, "d_band_centre_of_the_bonded_atoms_when_clean_eV": -1.77, "largest_move_of_a_slab_atom_Å": 0.12, "wavenumbers_cm-1": "57 119 144 158 225 240 256 320 507 532 584 637 724 823 971 1003 1150 1168 1260 1344 1408 1421 1511 2947 2990 3006 3069", "poses_and_their_eV_above_it_on_the_structures_mesh": [["C to 2 Rh; N to 2 Rh; O to 1 Rh", 0.0], ["C to 2 Rh; N to 1 Rh; O to 1 Rh", 0.24], ["C to 2 Rh; N to 1 Rh", 0.27]], "structure_Å": "C1 0.00 0.00 1.64; H2 -0.01 -0.65 2.52; N3 0.73 1.17 1.67; C4 1.67 1.58 2.61; C5 1.48 1.22 4.04; H6 1.60 0.13 4.17; H7 0.47 1.48 4.38; H8 2.23 1.73 4.65; O9 2.65 2.25 2.21; Rh(s) -1.25 -0.07 0.11; Rh(s) 1.48 -0.10 0.10; Rh(s) 0.12 2.32 0.04; Rh(s) 2.89 2.34 0.07"}, "doubts": ["Some of these results are doubtful; see the notes after them."], "notes_on_the_results": {"doubts": ["In DFT 1 of its 5 starts didn't stay whole, and the lowest of those became CH3C(O)NC* + H*, so this minimum may be a high and short-lived one, whose energy is no guide to how strongly the face binds it."]}, "run_times": ["a search for a fragment's poses with the learned potential PET-MAD (73 atoms): 1,168 s on 16 vCPUs (Intel Xeon).", "relaxations with a learned potential, and not DFT (73 atoms): 14 s on one shared H100.", "rev-vdW-DF2 relaxation of a slab, 6 runs (64 to 73 atoms): 27 to 310 s each on 16 vCPUs (AMD EPYC).", "rev-vdW-DF2 single point on a slab, with a search for lower electronic states, 3 runs (64 to 73 atoms): 18 to 439 s each on 16 vCPUs (AMD EPYC, Intel Xeon).", "r²SCAN+rVV10 single point on a slab, with a search for lower electronic states, 2 runs (64 to 73 atoms): 101 to 194 s each on 16 vCPUs (AMD EPYC).", "optB88-vdW single point on a slab, with a search for lower electronic states, 2 runs (64 to 73 atoms): 40 to 56 s each on 16 vCPUs (AMD EPYC).", "RPBE single point on a slab, with a search for lower electronic states, 2 runs (64 to 73 atoms): 29 to 42 s each on 16 vCPUs (AMD EPYC).", "rev-vdW-DF2 force constants of an adsorbate by finite differences in the DFT code, 2 runs (73 atoms): 398 to 1,221 s each on 16 vCPUs (AMD EPYC, Intel Xeon)."]}